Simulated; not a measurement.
{"formula": "Mn3Ni2Pt3", "space_group": "Immm", "property": "orbital make-up of the electronic states", "method": {"name": "r²SCAN, with Löwdin's projections of the states", "program": "our DFT code", "known_error": "In our tests on 61 crystals, our DFT code and VASP agreed within 0.05 eV on a centre and 1 point on a share nine times in ten, but another choice of orbitals often changes a share by 10 to 60% of itself, and typically moves a centre by 0.1 eV, or by 0.3 for an early metal's d and 0.7 for a metal's p."}, "notes": ["Our DFT code projects the states on free atoms' orbitals, made orthogonal by Löwdin's method, and our own script averages over energy, so counts and shares are approximate.", "A shell's centre is the mean energy of the middle 80% of its filled states, over all its element's atoms, and its marks are the means around their 10% and 90% points. Its count includes its share of the bonds, so a formally empty shell has one too.", "Energies are from the Fermi level, and states are counted down to −12 eV. A shell may have gaps between its marks, so its centre is a mean and needn't be a level. Weight in a distant band can pull a mark far out, and the centre too.", "Densities of states are of both spins, and are converged to about 5%, except beside narrow peaks and in dips. Those at the Fermi level are averaged over about 0.1 eV, so beside a steep edge they take in its tail.", "The rest of the states lies in shells that aren't named, such as most elements' outer s, or in no orbital, as between the atoms. Most metals' empty p shells aren't projected on, so their neighbours' counts and shares take in part of that weight.", "These states are calculated without spin–orbit coupling, which would split Pt 5d.", "The remaining notes are on the crystal's structure and ground state.", "r²SCAN can give a metal moments that are too large, or that the real one lacks, and can choose the wrong order.", "r²SCAN's large moments on Mn made several metals' volumes over 5% too large in our tests."], "caution": "The crystal's structure or ground state is in some doubt; see the notes after the results.", "structure": {"cell": {"a": 3.702, "b": 3.885, "c": 15.153}, "sites": [["Mn", "2a", 0, 0, 0], ["Mn", "4j", 0.5, 0, 0.3655], ["Ni", "4i", 0, 0, 0.2522], ["Pt", "2c", 0.5, 0.5, 0], ["Pt", "4j", 0.5, 0, 0.1323]], "relaxed_in": "r²SCAN", "starting_structure": "a calculated one from the Alexandria database"}, "values": {"filled_shells": {"Mn 3d": {"electrons_per_atom": 5.5, "centre_eV": -3.28, "lower_mark_eV": -5.4, "upper_mark_eV": -1.3}, "Ni 3d": {"electrons_per_atom": 8.9, "centre_eV": -1.62, "lower_mark_eV": -3.8, "upper_mark_eV": -0.5}, "Pt 5d": {"electrons_per_atom": 9.1, "centre_eV": -3.76, "lower_mark_eV": -5.7, "upper_mark_eV": -1.3}}, "states_at_the_fermi_level_per_eV_per_atom": 0.35, "mean_states_per_eV_per_atom_in_ranges_from_the_fermi_level": {"−1.5 to 0 eV": 1.31, "−0.3 to 0 eV": 0.61, "0 to 0.3 eV": 0.41, "0 to 1.5 eV": 0.54}, "shares_at_the_fermi_level_percent": {"Ni 3d": 42, "Pt 5d": 25, "Mn 3d": 14, "the rest": 20}, "states_at_the_fermi_level_per_eV_per_atom_of_its_element": {"Mn 3d": 0.13, "Ni 3d": 0.58, "Pt 5d": 0.23}}, "ground_state": {"method": "r²SCAN", "program": "our DFT code", "energy_above_hull_meV_per_atom": 74, "magnetic_order": "antiferromagnetic", "kind_of_order_is_decided_in_this_method": false}, "notes_on_the_results": {"notes": ["Within 1.5 eV of the Fermi level the density of states, per eV and atom and averaged over about 0.1 eV, is highest (1.74) at −1.25 eV. Within 1.5 eV of the Fermi level it is lowest (0.35) at the Fermi level.", "The remaining notes are on the crystal's structure and ground state.", "The magnetic order is undecided, since the lowest states are too close to rank with confidence."]}, "run_times": {"this_property": ["Our DFT code, r²SCAN single point with density of states (16 atoms, 270 k-points, 1,530-point k-mesh for the density of states, spin-polarised): 56 s on 16 vCPUs (AMD EPYC)."]}}